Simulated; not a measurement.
{"property": "how strain changes a hop's barrier", "host": "bixbyite Y2O3", "formula": "Y2O3", "defect": "an interstitial Cl", "symbol": "Cl_i", "method": "Plane-wave PAW DFT, in a supercell of 160 sites with one k-point away from Γ, Gaussian smearing of 0.01 eV and no symmetry, at 0 K and without vibrations, dispersion or spin–orbit coupling. The starts are the lowest form and the highest saddle of the lowest path for long-range travel that a search with elastic bands had found in r²SCAN, without strain and with an older build. r²SCAN relaxed the atoms to 0.005 eV/Å without strain, and to 0.01 at each strain of the series. The saddle, to twice those forces, came from a minimum-mode search that tested its curvature and order once but not its ends, and was mostly followed by relaxations across that mode and our own Newton steps along it. HSE06 and PBEsol each moved the atoms again, without strain. Each method has its own lattice and elastic constants, and its cutoff's middle is 570 eV in r²SCAN, 510 eV in HSE06 and 510 eV in PBEsol. Each relaxed cell was searched for lower electronic states. A strained one starts from the unstrained structure and magnetic order, so another form may come lower under strain. Dipoles come from the stress less the perfect supercell's, averaged over the defect's own symmetry. Charged formation energies have Kumagai and Oba's correction, with r²SCAN's static permittivity and its slope in the strain. Their dipoles take the band edge's own slope, in place of the program's estimated offset. A barrier is a plain difference of energies.", "known_error": "This kind missed its check against measurements. The main methods missed five measured migration volumes, all small, by 93% of their mean size on average. Only one was in a host with a gap, germanium, where r²SCAN has the right sign but over twice the size. No saddle's anisotropy was checked. A migration volume can depend on the supercell's size, mostly in oxides and Ge. In r²SCAN a larger supercell changed 13 of 77 migration volumes by over 10% and 0.5 Å³, with a median of 19% among those. Ten of them were among the 32 in oxides, and two among the five in Ge.", "definitions": "Strain and stress are positive in tension. The conventional cell's a lies along x and its b in the plane of x and y, and tensors are listed as xx, yy, zz, yz, xz and xy. The elastic dipole is minus the formation energy's slope in the strain, with the atoms' chemical potentials fixed. The relaxation volume is that energy's slope in the pressure, where 1 Å³ is 6.24 meV/GPa. It's the crystal's change of volume at a fixed number of sites. An atom's listed neighbours are only its nearest, and may leave out bonds that are over about a tenth longer. A charged defect's values depend on where its electrons go, and have the Fermi level tied to the valence band's top unless they name the conduction band. Where a strain splits either edge, dipoles and slopes take its mean. The barrier is the saddle's energy over the lowest form's, which needn't lie beside it, and leaves out the defect's formation. The migration dipole is the saddle's less the mean over the lowest form's orientations, and a positive migration volume means that pressure raises the barrier. Under biaxial strain the crystal is a film on the named plane with a free face, and under uniaxial stress a bar along the named direction with free sides, both by linear elasticity. Slopes are for the printed orientation under each equivalent plane or direction. The series takes at each sign the one that lowers the energy most, as if the defect could turn, and does so for the form and the saddle separately, so it gives the easiest copy of this hop, which needn't be enough for long-range travel. The barrier's slopes hold only while a strain splits the lowest form's orientations by less than kT.", "notes": ["In its lowest form the added Cl has taken a site of O, and the atom between the sites is the O that it ousted.", "Another form lay within 0.15 eV of the lowest, and could fall below it under strain.", "This charge needn't be the stable one at a given Fermi level."], "host_crystal": {"space_group": "Ia-3", "a_b_c_Å": {"r²SCAN": [10.609, 10.609, 10.609], "HSE06": [10.587, 10.587, 10.587], "PBEsol": [10.544, 10.544, 10.544]}, "volume_per_atom_Å3": {"r²SCAN": 14.93, "HSE06": 14.83, "PBEsol": 14.65}, "bulk_modulus_GPa": {"r²SCAN": 149, "HSE06": 149, "PBEsol": 149}, "elastic_constants_in_r²SCAN_GPa": {"C11": 223, "C12": 112, "C44": 75}, "band_gap_eV": {"r²SCAN": 4.67, "HSE06": 5.69, "PBEsol": 4.12}, "gap_under_pressure_meV_per_GPa": {"r²SCAN": 27.2, "HSE06": 28.9, "PBEsol": 25.6}}, "lowest_form": {"charge": -1, "net_spin_μB": 0, "structure_in_r²SCAN": {"point_group_within_0.1_Å": "1", "in_words": "One Cl has 2 Y at 2.44 to 2.49 Å, 2 Y at 2.69 to 2.79 Å, 1 O at 2.71 Å and 1 O at 2.93 Å, and lies 0.61 Å from a site of O, which in the perfect crystal has 4 neighbours at a mean 2.28 Å. One O lies between the sites, with 4 Y at 2.23 to 2.28 Å and 2 O at 2.64 to 2.67 Å. The host's other largest moves are Y by 0.53 Å, Y by 0.38 Å, O by 0.35 Å and Y by 0.33 Å.", "nearest_atoms_Å": ["Cl 1.25 0.51 -0.07", "O -1.25 -0.51 0.07", "Y -2.63 -1.93 1.10", "Y -2.57 0.80 -1.24", "Y -0.46 0.89 1.68", "Y 0.06 -1.66 -1.38", "Y 2.92 0.96 -1.80", "O -1.35 -3.08 -0.50", "O -1.91 -0.47 2.66", "Y 2.61 -1.38 1.27", "O 3.96 -0.55 -0.42"]}, "Bader_charges_and_volumes_in_r²SCAN": "Cl -0.77 e and 21.1 Å³; O -1.41 e and 13.0 Å³; the perfect host's O -1.47 e and 16.2 Å³; the perfect host's Y +2.21 e and 12.9 Å³", "elastic_dipole_eV": {"r²SCAN": [16.9, 15.5, 19.1, 0.8, -8.4, 2.8], "HSE06": [17.3, 15.8, 19.5, 0.7, -8.4, 2.8], "PBEsol": [15.8, 14.6, 18.0, 0.8, -8.0, 2.7]}, "relaxation_volume_Å3": {"r²SCAN": 18.4, "HSE06": 18.8, "PBEsol": 17.4}, "relaxation_volume_with_the_Fermi_level_at_the_conduction_band_Å3": {"r²SCAN": 14.1, "HSE06": 14.2, "PBEsol": 13.3}}, "saddle": {"charge": -1, "net_spin_μB": 0, "structure_in_r²SCAN": {"point_group_within_0.1_Å": "1", "in_words": "One Cl has 4 Y at 2.54 to 2.73 Å and 2 O at 2.84 to 2.92 Å, and lies 0.29 Å from a site of O, which in the perfect crystal has 4 neighbours at a mean 2.28 Å. One O lies between the sites, with 2 Y at 2.07 to 2.14 Å and 2 Y at 2.73 to 2.80 Å. One O lies between the sites, with 3 Y at 2.13 to 2.30 Å. A site of O, which in the perfect crystal has 4 neighbours at a mean 2.28 Å, is empty, with 4 Y at 2.20 to 2.36 Å from its middle. The host's other largest moves are O by 0.37 Å, Y by 0.36 Å, Y by 0.36 Å and O by 0.32 Å.", "nearest_atoms_Å": ["O -1.17 0.78 -0.20", "O 0.23 -1.47 -0.42", "Cl 1.56 1.27 0.38", "Y -2.17 0.58 1.60", "Y 0.31 -2.22 1.56", "Y 0.34 0.37 -1.66", "Y -1.97 -1.78 -1.02", "Y 3.44 0.45 1.88", "O -1.17 1.95 -2.52", "O -3.45 1.95 0.14", "Y 0.80 3.30 1.82", "Y -2.06 3.24 -0.98", "Y 3.26 2.84 -1.08", "O 2.17 1.89 3.17"]}, "Bader_charges_and_volumes_in_r²SCAN": "Cl -0.78 e and 22.4 Å³; O -1.40 e and 14.6 Å³; O -1.42 e and 14.6 Å³", "elastic_dipole_eV": {"r²SCAN": [17.5, 16.9, 23.1, -0.7, 2.7, -1.9], "HSE06": [17.9, 17.5, 23.4, -0.5, 2.6, -2.0], "PBEsol": [16.7, 16.1, 22.1, -0.7, 2.5, -1.9]}, "relaxation_volume_Å3": {"r²SCAN": 20.6, "HSE06": 21.1, "PBEsol": 19.7}, "relaxation_volume_with_the_Fermi_level_at_the_conduction_band_Å3": {"r²SCAN": 16.3, "HSE06": 16.4, "PBEsol": 15.6}}, "hop": {"largest_moves_between_its_ends": "O by (0.3, 2.5, 0.0) Å, O by (-2.4, 0.1, 0.0) Å and Cl by (0.8, -0.9, 0.0) Å", "barrier_eV": {"r²SCAN": 1.91, "HSE06": 1.94, "PBEsol": 1.88}, "migration_dipole_eV": {"r²SCAN": [0.4, -0.2, 5.9, -0.7, 2.7, -1.9], "HSE06": [0.4, 0.0, 5.9, -0.5, 2.6, -2.0], "PBEsol": [0.5, -0.1, 5.9, -0.7, 2.5, -1.9]}, "migration_volume_Å3": {"r²SCAN": 2.2, "HSE06": 2.2, "PBEsol": 2.3}, "slopes_of_the_barrier": {"meV_per_%_of_biaxial_strain": {"(0 0 1)": {"r²SCAN": 58, "HSE06": 54, "PBEsol": 56}, "(0 1 0)": {"r²SCAN": -65, "HSE06": -63, "PBEsol": -66}, "(1 0 0)": {"r²SCAN": -53, "HSE06": -55, "PBEsol": -53}}, "meV_per_%_of_strain_under_uniaxial_stress": {"[1 1 0]": {"r²SCAN": 46, "HSE06": 46, "PBEsol": 45}, "[1 -1 0]": {"r²SCAN": 1, "HSE06": -3, "PBEsol": 0}, "[1 0 -1]": {"r²SCAN": 6, "HSE06": 6, "PBEsol": 3}, "[1 0 1]": {"r²SCAN": -58, "HSE06": -57, "PBEsol": -56}, "[0 1 -1]": {"r²SCAN": -29, "HSE06": -28, "PBEsol": -29}, "[0 1 1]": {"r²SCAN": -13, "HSE06": -16, "PBEsol": -13}}}, "classical_rates_with_an_assumed_prefactor_of_1e13_per_s": {"at_400_°C": {"log10_of_hops_per_s": {"r²SCAN": -1.3, "HSE06": -1.5, "PBEsol": -1.1}, "factor_at_1_GPa_of_pressure": {"r²SCAN": 0.79, "HSE06": 0.79, "PBEsol": 0.78}, "range_of_the_methods_in_decades": 0.4}}}, "agreement_of_the_methods": "Each of the defect's volumes and slopes has 3 methods. Of the 12 that aren't close to zero, they agree on every sign, and their range is a median 6% of the largest size.", "series_in_r²SCAN": {"hydrostatic_pressure": {"volume_change_%": [-1.5, 0.0, 1.5], "pressure_GPa": [2.31, 0.0, -2.16], "lowest_form": {"mean_distance_from_Cl_to_its_3_nearest_Y_Å": [2.531, 2.539, 2.547]}, "saddle": {"mean_distance_from_Cl_to_its_4_nearest_Y_Å": [2.594, 2.604, 2.615]}, "barrier_eV": [1.943, 1.912, 1.882]}, "biaxial_strain_on_(0 0 1)_unless_another_is_named": {"strain_%": [-2.0, -1.0, 0.0, 1.0, 2.0], "stress_GPa": [-4.7, -2.29, 0.0, 2.16, 4.2], "volume_change_per_unit_strain": 0.99, "lowest_form": {"plane": ["(0 0 1)", "(0 0 1)", null, "(0 1 0)", "(0 1 0)"], "mean_distance_from_Cl_to_its_3_nearest_Y_Å": [2.539, 2.538, 2.539, 2.549, 2.561]}, "saddle": {"plane": ["(0 0 1)", "(0 0 1)", null, "(0 1 0)", "(0 1 0)"], "mean_distance_from_Cl_to_its_4_nearest_Y_Å": [2.597, 2.6, 2.604, 2.617, 2.631]}, "barrier_eV": [1.816, 1.879, 1.912, 1.874, 1.821]}, "uniaxial_stress_along_[1 1 0]_unless_another_is_named": {"strain_%": [-1.0, 0.0, 1.0], "stress_GPa": [-1.81, 0.0, 1.76], "volume_change_per_unit_strain": 0.4, "lowest_form": {"direction": ["[1 0 1]", null, "[1 0 -1]"], "mean_distance_from_Cl_to_its_3_nearest_Y_Å": [2.542, 2.539, 2.55]}, "saddle": {"direction": ["[1 1 0]", null, "[1 0 1]"], "mean_distance_from_Cl_to_its_4_nearest_Y_Å": [2.602, 2.604, 2.615]}, "barrier_eV": [1.952, 1.912, 1.966]}}, "run_times": ["r²SCAN relaxation and search for lower states of the perfect supercell, in the DFT code (160 atoms): 117 s on 16 vCPUs (AMD EPYC).", "r²SCAN relaxation and search for lower states, in the DFT code (161 atoms): 217 s on 16 vCPUs (AMD EPYC).", "r²SCAN relaxations and searches for lower states under strain of the perfect supercell, in the DFT code, 6 runs (160 atoms): 205 to 550 s each on 16 vCPUs (AMD EPYC).", "r²SCAN relaxations and searches for lower states under strain, in the DFT code (161 atoms): 1,036 s on 16 vCPUs (AMD EPYC).", "r²SCAN saddle search and search for lower states, in the DFT code (161 atoms): 611 s on 16 vCPUs (AMD EPYC).", "r²SCAN saddle searches and searches for lower states under strain, in the DFT code (161 atoms): 1,621 s on 16 vCPUs (Intel Xeon).", "HSE06 relaxation and search for lower states of the perfect supercell, in the DFT code (160 atoms): 39 s on one H200.", "HSE06 relaxation and search for lower states, in the DFT code (161 atoms): 35 s on one H200.", "HSE06 saddle search and search for lower states, in the DFT code (161 atoms): 39 s on one H200.", "PBEsol relaxation and search for lower states of the perfect supercell, in the DFT code (160 atoms): 136 s on 8 vCPUs (AMD EPYC).", "PBEsol relaxation and search for lower states, in the DFT code (161 atoms): 164 s on 8 vCPUs (Intel Xeon).", "PBEsol saddle search and search for lower states, in the DFT code (161 atoms): 131 s on 8 vCPUs (AMD EPYC)."]}